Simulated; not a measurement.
{"formula": "ScCrPd6", "space_group": "P4/mmm", "property": "Bader charges", "method": {"name": "r²SCAN, with Bader's analysis of the density", "program": "our DFT code", "known_error": "In our tests on over 100 crystals, our DFT code's and VASP's mean charges of an element differed by 0.01 e in the median, and by about 0.3 e at most, in perchlorates, where our DFT code's match a calculation with all the electrons."}, "notes": ["Sites are numbered by element in the order of the structure's list, and are given only where an element's atoms differ by 0.05 e or more.", "A Bader charge is not an oxidation state: in a salt it's usually smaller, and in an alloy it also counts how the atoms share the space.", "Our own script averages the atoms' charges, and gives any maximum of the density on a bond between two like atoms of a non-metal or metalloid to those atoms.", "Electrons between the atoms, as in an electride, count as an atom's unless the density has a maximum there.", "The remaining notes are on the crystal's structure and ground state.", "r²SCAN puts the magnetic metals Cr, Fe and Co too low in energy beside many of their compounds, so one that has been made can seem unstable, most of all where that element is among its competing phases.", "r²SCAN can give a metal moments that are too large, or that the real one lacks, and can choose the wrong order."], "values": {"mean_charges_e": {"Sc": 1.67, "Cr": 1.0, "Pd": -0.45}, "charges_of_unlike_sites_e": {"Pd1": -0.54, "Pd2": -0.36, "Pd3": -0.44}, "mean_basin_volumes_Å3": {"Sc": 9.8, "Cr": 10.9, "Pd": 16.9}}, "structure": {"cell": {"a": 3.929, "c": 7.911}, "sites": [["Sc", "1a", 0, 0, 0], ["Cr", "1b", 0, 0, 0.5], ["Pd", "1c", 0.5, 0.5, 0], ["Pd", "1d", 0.5, 0.5, 0.5], ["Pd", "4i", 0, 0.5, 0.254]], "relaxed_in": "r²SCAN", "starting_structure": "a calculated one from the Alexandria database"}, "ground_state": {"method": "r²SCAN", "program": "our DFT code", "energy_above_hull_meV_per_atom": 14, "magnetic_order": "antiferromagnetic"}, "run_times": {"this_property": ["Our DFT code, r²SCAN single point with Bader charges (16 atoms, 392 k-points, spin-polarised): 43 s on 16 vCPUs (AMD EPYC)."]}}